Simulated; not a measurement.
{"formula": "CuZn", "space_group": "Pm-3m", "property": "relaxed structure and ground state", "method": {"name": "revPBE+D3", "program": "dft", "in_general": "The crystal is relaxed with density functional theory in a plane-wave PAW code, using revPBE+D3, with spin. That is revPBE, a GGA functional, with the D3(BJ) correction for dispersion forces. DFT starts from a learned potential's guess (PET-MAD or PET-OMat) where that lies near the starting structure, and from the starting structure too where the guess goes far. A few collinear magnetic orders are tried wherever a moment survives, and the relaxation keeps the starting symmetry unless such an order lowers it. All this is at 0 K, for perfectly ordered crystals, without zero-point energy, spin–orbit coupling or a Hubbard U."}, "structure": {"cell": {"a": 2.885}, "sites": [["Cu", "1a", 0, 0, 0], ["Zn", "1b", 0.5, 0.5, 0.5]], "relaxed_in": "revPBE+D3", "starting_structure": "a measured one from the Crystallography Open Database", "before_relaxation": {"space_group": "Pm-3m", "cell": {"a": 2.945}, "sites": [["Cu", "1a", 0, 0, 0], ["Zn", "1b", 0.5, 0.5, 0.5]]}}, "values": {"volume_Å3_per_atom": 12.01, "density_g_per_cm3": 8.92, "formation_energy_eV_per_atom": -0.097, "band_gap_eV": 0.0, "magnetic_order": "none"}, "measured": ["Measured at an unlisted temperature: a = 2.945 Å (Wyckoff, Crystal Structures, volume 1, 1963; COD 9008814). The relaxed volume is 6.0% smaller."], "notes_on_the_results": {"notes": ["Relaxed CuZn: space group Pm-3m, 2 atoms in the primitive cell, 12.01 Å³ per atom, 8.92 g/cm³", "Neighbours: Cu has 8 Zn at 2.50 Å and 6 Cu at 2.88 Å. Zn has 8 Cu at 2.50 Å and 6 Zn at 2.88 Å.", "Formation energy: −0.097 eV per atom, from fcc Cu (space group Fm-3m) and hcp Zn (space group P6_3/mmc).", "Magnetism: no moments. No lower state came from starting with parallel spins.", "Band gap (revPBE+D3): none, so it is a metal. The density of states at the Fermi level, averaged over about 0.1 eV, is 0.24 per eV per atom."]}, "run_times": {"this_calculation": ["revPBE+D3 single point, 4 runs (2 atoms): from 1 s (2,916 k-points, light settings) to 3 s (500 k-points, spin-polarised) on 4 vCPUs, summing to 8 s.", "revPBE+D3 relaxation, 2 runs (2 atoms): 4 s (3,456 k-points, 5 steps) and 5 s (8,788 k-points, 3 steps) on 4 vCPUs (AMD EPYC).", "revPBE+D3 single point with band energies (2 atoms, 2,048 k-points, bands at 288 k-points): 2 s on 4 vCPUs (AMD EPYC).", "s-dftd3, D3 dispersion energies at several volumes (2 atoms): 2 s on 4 vCPUs (Intel Xeon).", "Together these used 84 vCPU-seconds."]}}